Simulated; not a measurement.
{"formula": "HgZn3(CO3)4", "space_group": "R32", "property": "spin–orbit splittings at the band edges", "method": {"name": "r²SCAN with spin–orbit coupling", "program": "dft", "known_error": "In our tests on 11 semiconductors with no atom heavier than tellurium, r²SCAN's split-off energies were typically 5% under the measured ones (in Carrier and Wei, arXiv:cond-mat/0403409), while its gaps are usually too narrow, and its spin splittings have had only one test against measurement (Sakano et al., arXiv:1205.3005)."}, "notes": ["The bands, and so the gap, were made self-consistent with spin–orbit coupling, with no atom moved.", "Coordinates of k are in the reciprocal axes of the conventional cell.", "The remaining notes are on the crystal's structure and ground state.", "The gap in r²SCAN is typically 20 to 30% too narrow, by our tests."], "structure": {"cell": {"a": 9.553, "c": 7.767}, "sites": [["Hg", "3a", 0, 0, 0], ["Zn", "9d", 0.5384, 0, 0], ["C", "3b", 0, 0, 0.5], ["C", "9e", 0.46, 0, 0.5], ["O", "9e", 0.5939, 0, 0.5], ["O", "9e", 0.8654, 0, 0.5], ["O", "18f", 0.0072, 0.2061, 0.1802]], "relaxed_in": "r²SCAN", "starting_structure": "a calculated one from the Alexandria database"}, "values": {"r²SCAN_gap_without_the_coupling_eV": 2.58, "r²SCAN_gap_with_the_coupling_eV": 2.58, "valence_top_at": "zone-boundary point k = (0, 1, 0.5)", "conduction_bottom_at": "Γ", "valence_spin_splitting_meV": 0, "valence_spin_splitting_coefficient_α_eV_Å": "under 0.05", "conduction_spin_splitting_meV": 0, "conduction_spin_splitting_coefficient_α_eV_Å": "under 0.05"}, "ground_state": {"method": "r²SCAN", "program": "dft", "energy_above_hull_meV_per_atom": 14, "magnetic_order": "none"}, "notes_on_the_results": {"notes": ["Without the coupling, the valence edge at the zone-boundary point k = (0, 1, 0.5) has three levels within 194 meV. With it, the second pair of levels there lies 176 meV lower than the first, and the third 202 meV lower. The closest fit to one threefold level has a split-off energy of 35 meV. That doesn't count as a value, since unrelated levels can fit so small an energy by chance.", "Without the coupling, the conduction edge isn't a threefold level that lies clear of the other bands, so it gets no split-off energy.", "Spins at the valence edge: the band's two branches lie within 1 meV of each other. Near the zone-boundary point k = (0, 1, 0.5) they have no splitting that is linear in k, or one with a coefficient under 0.05 eV Å. The fit gives about 0.014, which is too small to be resolved here.", "Spins at the conduction edge: the band's two branches lie within 1 meV of each other. Near Γ they have no splitting that is linear in k, or one with a coefficient under 0.05 eV Å."]}, "run_times": {"this_property": ["r²SCAN+SOC single point with band energies (20 atoms, 54 k-points, with a search for the band edges over many further k-points): 17 s on 16 vCPUs (AMD EPYC)."]}}